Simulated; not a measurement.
{"fragment": "SiClI3", "formula": "SiClI3", "face": "CsCl-type RuSi(110)", "about": "Part of a network of reactions for the thermal atomic layer deposition of RuSi on itself. The slab was cut from the crystal at rev-vdW-DF2's lattice (a = 2.931 Å), and is 6.3 Å thick, with its lowest 50% of atoms held and Ru and Si outermost. In rev-vdW-DF2 it had the lowest surface energy of 8 endings of 5 low-index faces that aren't polar, each in its smallest cell, at chemical potentials midway between those of the film's equilibria with its two neighbouring solids. In rev-vdW-DF2's tests of this slab with Cl, CO and an adatom, a finer k-mesh than the energies' moved an energy of adsorption by up to 0.03 eV (1.5%), a wider cell (where the site was the same) by 0.02 eV (1.1%), and more held layers by 0.04 eV (2.2%), where the percentages are of those energies' mean size. The film is taken to be this form of the crystal, though it may grow in another, or be amorphous.", "method": "Plane-wave PAW DFT. rev-vdW-DF2 made the structures and vibrations, from starts that learned potentials proposed, and r²SCAN+rVV10, optB88-vdW and RPBE are single points on those structures. optB88-vdW is close kin to rev-vdW-DF2, so their agreement shows little, and RPBE has no dispersion, so it binds large fragments too weakly. A star marks what is adsorbed. Each fragment is alone in its cell on a clean face, where a film that grows is crowded and rough. Energies are electronic, with no zero-point energy unless they say so. The slab is Ru32Si32, with its lowest 32 atoms held, in a cell of 0.97 nm² by 25 Å, with a dipole correction. Its k-mesh is 2×2 shifted for structures and 3×3 for energies, which are extrapolated from a Gaussian smearing of 0.2 eV. Each energy had a search for lower electronic states. rev-vdW-DF2's also tested for a magnet, and the other methods have spin only where it found one. Free molecules and solids were relaxed in rev-vdW-DF2 too, in cells and meshes of their own, and each method has one cutoff for them and the slab. Atoms count as bonded within 1.22 times the sum of their covalent radii plus 0.1 Å, and hollows of different stacking aren't told apart. Wavenumbers are with the slab held still, so by the reduced mass the stretch of a bond to one of its atoms is too low, by up to about half where that atom is much the lighter.", "search": "The learned potential PET-MAD relaxed 112 starts, which were made by bringing the free molecule down onto the face, so a form that lies behind a barrier isn't among them. It then tried 96 changes to the lowest. Another learned potential relaxed 144 more starts. DFT relaxed 3 of the proposed structures.", "known_errors": ["Against 9 binding energies of H, O and small molecules on Ru, Rh and Ir, derived from measurements, the mean absolute error was 0.33 eV (29% of the mean size) in rev-vdW-DF2, 0.49 (43%) in r²SCAN+rVV10, 0.33 (29%) in optB88-vdW and 0.29 (25%) in RPBE. In rev-vdW-DF2, all of them were too strong. RPBE's error is mostly that of NH₃ and two alkanes, which it binds too weakly or not at all. In rev-vdW-DF2, 7 differences between them of over 0.2 eV (0.61 on average) were 25% off, and 100% had the right sign. So rev-vdW-DF2 missed our pass mark (0.2 eV and 25%, with differences under 50% off and 85% right in sign). Trends between faces are barely tested. No measured case had a halogen, a precursor or a large ligand, or was on Mo or a compound.", "A random 75 early fragments were searched again, about three times as hard and from another seed. In rev-vdW-DF2 that found a state over 0.1 eV lower (3% of a mean formation energy) in 6 of them, by at most 0.8 eV. The larger ones among them had had about 50 to 65 starts on PET-MAD, where later ones have 112."], "first_starts_that_became_something_else_on_PET-MAD": {"SiClI2* + I*": 33}, "adsorption_energy_eV": {"reaction": "SiClI3(g) → SiClI3*", "rev-vdW-DF2": -1.23, "r²SCAN+rVV10": -1.3, "optB88-vdW": -1.24, "RPBE": 0.19, "range": "1.49 eV, 151% of their mean size (0.07 eV without RPBE)", "signs": "differ, but only by RPBE's"}, "formation_energy_eV": {"reaction": "HCl(g) + SiH4(g) + 3 HI(g) → SiClI3* + 4 H2(g)", "rev-vdW-DF2": -3.98, "r²SCAN+rVV10": -4.16, "optB88-vdW": -4.07, "RPBE": -2.21, "range": "1.95 eV, 54% of their mean size (0.18 eV without RPBE)", "signs": "agree"}, "desorption": {"about": "Whole, by detailed balance with an ideal gas, assuming that every collision sticks with no barrier, on 15 sites a nm². It may react sooner. The adsorbate's atoms vibrate harmonically on a rigid slab, with imaginary modes and those under 50 cm⁻¹ raised to that, which understates the entropy of what is loosely bound.", "°C": [200, 300, 400], "rev-vdW-DF2_zero_point_change_on_adsorbing_eV": 0.01, "free_energy_of_adsorption_at_10_Pa_eV": {"rev-vdW-DF2": [0.11, 0.38, 0.64], "r²SCAN+rVV10": [0.04, 0.31, 0.57], "optB88-vdW": [0.11, 0.37, 0.63]}, "log10_rate_constant_per_s": {"rev-vdW-DF2": [4.8, 6.9, 8.3], "r²SCAN+rVV10": [4.0, 6.3, 7.8], "optB88-vdW": [4.7, 6.8, 8.3], "range": [0.8, 0.6, 0.5]}, "unbound_at_this_structure_or_too_weakly_bound_for_a_rate_in": ["RPBE"]}, "in_rev-vdW-DF2": {"bonded": "I to 1 Ru (×2)", "bonds_to_the_slab_Å": {"I4–Ru(s)": [2.79], "I5–Ru(s)": [2.79]}, "own_bonds_Å": {"Cl1–Si2": 2.07, "Si2–I3": 2.46, "Si2–I4": 2.55, "Si2–I5": 2.55}, "bader_charge_e": 0.04, "bader_charges_e": {"Cl1": -0.71, "Si2": 1.58, "I3": -0.38, "I4": -0.22, "I5": -0.22}, "work_function_eV": {"clean": 5.14, "with_it": 4.52}, "d_band_centre_of_the_bonded_atoms_when_clean_eV": -1.33, "largest_move_of_a_slab_atom_Å": 0.1, "wavenumbers_cm-1": "17 20 23 28 56 57 73 76 93 99 109 151 323 362 521", "poses_and_their_eV_above_it_on_the_structures_mesh": [["I to 1 Ru (×2)", 0.0], ["I to 1 Ru (×2)", 0.04]], "structure_Å": "Cl1 0.00 0.00 5.83; Si2 0.49 -0.34 3.85; I3 2.48 -1.75 3.64; I4 -1.48 -1.46 2.68; I5 0.89 1.89 2.68; Ru(s) -1.03 -1.09 -0.05; Ru(s) 0.69 1.34 -0.05"}, "doubts": ["Some of these results are doubtful; see the notes after them."], "notes_on_the_results": {"doubts": ["In DFT 1 of its 3 starts didn't stay whole, and the lowest of those became SiClI2* + I*, so this minimum may be a high and short-lived one, whose energy is no guide to how strongly the face binds it."]}, "run_times": ["a search for a fragment's poses with the learned potential PET-MAD (69 atoms): 495 s on 16 vCPUs (AMD EPYC).", "relaxations with a learned potential, and not DFT (69 atoms): 17 s on one shared H100.", "rev-vdW-DF2 relaxation of a slab, 4 runs (64 to 69 atoms): 22 to 216 s each on 16 vCPUs (AMD EPYC, Intel Xeon).", "rev-vdW-DF2 single point on a slab, with a search for lower electronic states, 3 runs (64 to 69 atoms): 13 to 227 s each on 16 vCPUs (AMD EPYC).", "r²SCAN+rVV10 single point on a slab, with a search for lower electronic states, 2 runs (64 to 69 atoms): 79 to 88 s each on 16 vCPUs (AMD EPYC).", "optB88-vdW single point on a slab, with a search for lower electronic states, 2 runs (64 to 69 atoms): 22 to 49 s each on 16 vCPUs (AMD EPYC, Intel Xeon).", "RPBE single point on a slab, with a search for lower electronic states, 2 runs (64 to 69 atoms): 19 to 28 s each on 16 vCPUs (AMD EPYC).", "rev-vdW-DF2 force constants of an adsorbate by finite differences in the DFT code (69 atoms): 276 s on 16 vCPUs (AMD EPYC)."]}